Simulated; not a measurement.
{"formula": "YZrAs2", "space_group": "P4/mmm", "property": "plasma frequency and Fermi velocity", "method": {"name": "r²SCAN", "program": "The DFT code and BoltzTraP2 26.3.1", "known_error": "In our tests on 28 metals, its plasma frequencies missed the measured ones by 13% in the median and were mostly too high, most of all in the magnets Fe and FeSn, at 1.7 and 2.6 times the measured."}, "notes": ["BoltzTraP2 interpolated the bands from 531 irreducible k-points. The sums over the Fermi surface are at 300 K, without spin–orbit coupling. The plasma frequency is Drude's, unscreened. All electrons are taken to have one mean free path λ, which isn't calculated. Correlations that make electrons heavier are left out."], "structure": {"cell": {"a": 3.982, "c": 5.61}, "sites": [["Y", "1a", 0, 0, 0], ["Zr", "1d", 0.5, 0.5, 0.5], ["As", "1b", 0, 0, 0.5], ["As", "1c", 0.5, 0.5, 0]], "relaxed_in": "r²SCAN", "starting_structure": "a calculated one from the Alexandria database"}, "values": {"plasma_frequency_eV": 4.78, "rms_fermi_velocity_1e5_m_per_s": 7.28, "resistivity_times_mean_free_path_1e-16_ohm_m2": 16.0, "lowest_plasma_frequency_eV": 4.62, "highest_plasma_frequency_eV": 5.09, "resistivity_times_mean_free_path_along_best_axis_1e-16_ohm_m2": 14.5, "resistivity_times_mean_free_path_along_worst_axis_1e-16_ohm_m2": 16.9}, "ground_state": {"method": "r²SCAN", "program": "dft", "energy_above_hull_meV_per_atom": 69, "magnetic_order": "none"}, "notes_on_the_results": {"notes": ["The plasma frequency is 4.62 eV in the ab plane and 5.09 along c, with a root mean square of 4.78. On their own k-mesh, these sums have 0.37 states per eV and atom at the Fermi level.", "The resistivity times λ is 16.9 × 10⁻¹⁶ Ω m² in the ab plane and 14.5 along c, with a harmonic mean of 16.0."]}, "run_times": {"this_property": ["r²SCAN single point with band energies, 5 runs (4 atoms, 490 k-points): from 8 s (bands at 90 k-points) to 14 s (bands at 531 k-points) on 4 vCPUs, summing to 54 s.", "BoltzTraP2, band interpolation and Boltzmann transport, 3 runs (4 atoms, 7 bands): from 7 s (90 irreducible k-points) to 9 s (531 irreducible k-points) on 4 vCPUs (AMD EPYC), summing to 23 s.", "Together these used 5.1 vCPU-minutes."]}}